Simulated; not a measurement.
{"series": "Co adatoms on metals' bcc (100) faces", "what_changes": "the substrate's metal", "about": "These values are gathered from the members' own records, and the series may have further members that aren't given here. A pair of members is compared in the methods that have both. The methods disagree on it if two put it in opposite orders, each by more than any stated margin, and it's otherwise too close to tell if one is within that margin. Signs are counted likewise. A percentage is null where the mean size is within the margin. Agreement between methods doesn't show that they're right.", "quantities": [{"quantity": "barrier for hopping, in the easiest direction, in eV", "methods_and_checks": ["Plane-wave PAW in the DFT code. Sites and paths were searched on a learned potential that was corrected to each member's first method, and were converged in every semilocal one, while any hybrid's values are single points. A barrier for hopping is the highest saddle on the lowest route that was found from the adatom's lowest site to a copy of it, less that site's energy. On flat faces, mostly of metals, r²SCAN+rVV10's barriers have a median error of 26% against 87 measurements, which misses our mark of 20%."], "members": [{"member": "Fe(100)", "RPBE": 1.08, "r²SCAN+rVV10": 1.11}, {"member": "Nb(100)", "r²SCAN+rVV10": 0.959, "PBEsol": 0.989, "RPBE": 1.06}, {"member": "Mo(100)", "note": "Its own record lists a doubt.", "PBEsol": 1.056, "r²SCAN+rVV10": 0.938, "RPBE": 0.96}, {"member": "Ta(100)", "r²SCAN+rVV10": 1.206, "PBEsol": 1.301, "RPBE": 1.297}], "agreement": {"margin": 0.02, "r²SCAN+rVV10 against RPBE": {"on_each_member's_sign": {"agree": 4, "disagree": 0}, "on_each_pair's_order": {"agree": 5, "disagree": 0, "too_close_to_tell": 1}, "mean_difference": -0.046, "mean_absolute_difference_as_percent_of_the_mean_size": 5.5, "mean_absolute_difference_in_changes_between_members_as_percent_of_their_mean_size": 44.8}, "PBEsol against RPBE": {"on_each_member's_sign": {"agree": 3, "disagree": 0}, "on_each_pair's_order": {"agree": 2, "disagree": 1}, "mean_difference": 0.00967, "mean_absolute_difference_as_percent_of_the_mean_size": 5.2, "mean_absolute_difference_in_changes_between_members_as_percent_of_their_mean_size": 49.6}}}, {"quantity": "barrier for exchange with a surface atom, in eV", "methods_and_checks": ["Plane-wave PAW in the DFT code. Sites and paths were searched on a learned potential that was corrected to each member's first method, and were converged in every semilocal one, while any hybrid's values are single points. In an exchange the adatom takes a surface atom's place, and that atom becomes the adatom. On flat faces, mostly of metals, r²SCAN+rVV10's barriers have a median error of 26% against 87 measurements, which misses our mark of 20%."], "members": [{"member": "Fe(100)", "RPBE": 1.002, "r²SCAN+rVV10": 1.152}, {"member": "Nb(100)", "r²SCAN+rVV10": 1.39, "PBEsol": 1.289, "RPBE": 1.386}, {"member": "Mo(100)", "note": "Its own record lists a doubt.", "PBEsol": 1.058, "r²SCAN+rVV10": 1.211, "RPBE": 1.018}], "agreement": {"margin": 0.02, "r²SCAN+rVV10 against RPBE": {"on_each_member's_sign": {"agree": 3, "disagree": 0}, "on_each_pair's_order": {"agree": 2, "disagree": 0, "too_close_to_tell": 1}, "mean_difference": 0.116, "mean_absolute_difference_as_percent_of_the_mean_size": 10.2, "mean_absolute_difference_in_changes_between_members_as_percent_of_their_mean_size": 49.2}, "PBEsol against RPBE": {"on_each_member's_sign": {"agree": 2, "disagree": 0}, "on_each_pair's_order": {"agree": 1, "disagree": 0}, "mean_difference": -0.0285, "mean_absolute_difference_as_percent_of_the_mean_size": 5.7, "mean_absolute_difference_in_changes_between_members_as_percent_of_their_mean_size": 37.2}}}, {"quantity": "adsorption energy, in eV", "methods_and_checks": ["Plane-wave PAW in the DFT code. Sites and paths were searched on a learned potential that was corrected to each member's first method, and were converged in every semilocal one, while any hybrid's values are single points. An adsorption energy is from the clean slab and the free atom, and is negative where the atom binds. Against 26 measured adsorption energies of metal atoms, nearly all on metals, r²SCAN+rVV10's median error is 26% (0.53 eV; always guessing the measured median gives 15%), and it binds too strongly in 21. That misses our mark of 10%."], "members": [{"member": "Fe(100)", "RPBE": -4.158, "r²SCAN+rVV10": -4.429}, {"member": "Nb(100)", "r²SCAN+rVV10": -4.873, "PBEsol": -5.994, "RPBE": -4.617}, {"member": "Mo(100)", "note": "Its own record lists a doubt.", "PBEsol": -5.671, "r²SCAN+rVV10": -4.526, "RPBE": -4.16}, {"member": "Ta(100)", "r²SCAN+rVV10": -5.033, "PBEsol": -6.159, "RPBE": -4.77}], "agreement": {"margin": 0.02, "all methods": {"on_each_member's_sign": {"agree": 4, "disagree": 0}, "on_each_pair's_order": {"agree": 5, "disagree": 0, "too_close_to_tell": 1}}, "r²SCAN+rVV10 against RPBE": {"on_each_member's_sign": {"agree": 4, "disagree": 0}, "on_each_pair's_order": {"agree": 5, "disagree": 0, "too_close_to_tell": 1}, "mean_difference": -0.289, "mean_absolute_difference_as_percent_of_the_mean_size": 6.5, "mean_absolute_difference_in_changes_between_members_as_percent_of_their_mean_size": 14.7}, "PBEsol against RPBE": {"on_each_member's_sign": {"agree": 3, "disagree": 0}, "on_each_pair's_order": {"agree": 3, "disagree": 0}, "mean_difference": -1.43, "mean_absolute_difference_as_percent_of_the_mean_size": 31.6, "mean_absolute_difference_in_changes_between_members_as_percent_of_their_mean_size": 22.0}}}]}